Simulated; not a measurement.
{"formula": "ScSe", "space_group": "P6_3/mmc", "property": "band gap", "method": {"name": "HSE06, without phonons or spin–orbit coupling", "program": "dft", "known_error": "In our tests HSE06 closed several narrow gaps, of up to 0.3 eV, and an optical one of 0.75 eV. A zero can also be false where the real crystal has a lower symmetry."}, "notes": ["The calculation keeps the crystal's symmetry, so it could miss a gap that needs orbitals or charges to order, or atoms to pair."], "values": {"band_gap_eV": 0.0}, "structure": {"cell": {"a": 3.82, "c": 12.897}, "sites": [["Sc", "4f", "1/3", "2/3", 0.6174], ["Se", "2a", 0, 0, 0], ["Se", "2c", "1/3", "2/3", 0.25]], "relaxed_in": "r²SCAN", "starting_structure": "a calculated one from the Open Quantum Materials Database"}, "ground_state": {"method": "r²SCAN", "program": "dft", "energy_above_hull_meV_per_atom": 0, "band_gap_eV": 0.0, "magnetic_order": "none"}, "run_times": {"this_property": ["HSE06 single point with band energies (8 atoms, 147 k-points, bands at 13 k-points): 2.8 min on 16 vCPUs (AMD EPYC)."]}}